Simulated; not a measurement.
{"formula": "NbW3Mo4", "space_group": "Pmmm", "property": "orbital make-up of the electronic states", "method": {"name": "r²SCAN, with Löwdin's projections of the states", "program": "our DFT code", "known_error": "In our tests on 61 crystals, our DFT code and VASP agreed within 0.05 eV on a centre and 1 point on a share nine times in ten, but another choice of orbitals often changes a share by 10 to 60% of itself, and typically moves a centre by 0.1 eV, or by 0.3 for an early metal's d and 0.7 for a metal's p."}, "notes": ["Our DFT code projects the states on free atoms' orbitals, made orthogonal by Löwdin's method, and our own script averages over energy, so counts and shares are approximate.", "A shell's centre is the mean energy of the middle 80% of its filled states, over all its element's atoms, and its marks are the means around their 10% and 90% points. Its count includes its share of the bonds, so a formally empty shell has one too.", "Energies are from the Fermi level, and states are counted down to −17 eV. A shell may have gaps between its marks, so its centre is a mean and needn't be a level. Weight in a distant band can pull a mark far out, and the centre too.", "Densities of states are of both spins, and are converged to about 5%, except beside narrow peaks and in dips. Those at the Fermi level are averaged over about 0.1 eV, so beside a steep edge they take in its tail.", "The rest of the states lies in shells that aren't named, such as most elements' outer s, or in no orbital, as between the atoms. Most metals' empty p shells aren't projected on, so their neighbours' counts and shares take in part of that weight.", "These states are calculated without spin–orbit coupling, which would split W 5d."], "values": {"filled_shells": {"Nb 4d": {"electrons_per_atom": 4.1, "centre_eV": -2.57, "lower_mark_eV": -4.5, "upper_mark_eV": -1.0}, "W 5d": {"electrons_per_atom": 4.8, "centre_eV": -2.95, "lower_mark_eV": -4.9, "upper_mark_eV": -1.2}, "Mo 4d": {"electrons_per_atom": 5.2, "centre_eV": -2.79, "lower_mark_eV": -4.8, "upper_mark_eV": -1.0}}, "states_at_the_fermi_level_per_eV_per_atom": 0.46, "mean_states_per_eV_per_atom_in_ranges_from_the_fermi_level": {"−1.5 to 0 eV": 0.71, "−0.3 to 0 eV": 0.44, "0 to 0.3 eV": 0.51, "0 to 1.5 eV": 0.69}, "shares_at_the_fermi_level_percent": {"Mo 4d": 55, "W 5d": 22, "Nb 4d": 7, "the rest": 16}, "states_at_the_fermi_level_per_eV_per_atom_of_its_element": {"Nb 4d": 0.27, "W 5d": 0.26, "Mo 4d": 0.5}}, "structure": {"cell": {"a": 3.175, "b": 4.484, "c": 8.981}, "sites": [["Nb", "1a", 0, 0, 0], ["W", "1c", 0, 0, 0.5], ["W", "2r", 0, 0.5, 0.2517], ["Mo", "1f", 0.5, 0.5, 0], ["Mo", "1h", 0.5, 0.5, 0.5], ["Mo", "2s", 0.5, 0, 0.2546]], "relaxed_in": "r²SCAN", "starting_structure": "a calculated one from the Alexandria database"}, "ground_state": {"method": "r²SCAN", "program": "our DFT code", "energy_above_hull_meV_per_atom": 5, "magnetic_order": "none"}, "notes_on_the_results": {"notes": ["Within 1.5 eV of the Fermi level the density of states, per eV and atom and averaged over about 0.1 eV, is highest (1.52) at the lower end of that range. Within 1.5 eV of the Fermi level it is lowest (0.39) at −0.35 eV."]}, "run_times": {"this_property": ["Our DFT code, r²SCAN single point with density of states (8 atoms, 352 k-points, 2,520-point k-mesh for the density of states): 20 s on 16 vCPUs (AMD EPYC)."]}}